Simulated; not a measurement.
{"formula": "MgTi4S8", "space_group": "C2/m", "property": "orbital make-up of the electronic states", "method": {"name": "r²SCAN, with Löwdin's projections of the states", "program": "our DFT code", "known_error": "In our tests on 61 crystals, our DFT code and VASP agreed within 0.05 eV on a centre and 1 point on a share nine times in ten, but another choice of orbitals often changes a share by 10 to 60% of itself, and typically moves a centre by 0.1 eV, or by 0.3 for an early metal's d and 0.7 for a metal's p."}, "notes": ["Our DFT code projects the states on free atoms' orbitals, made orthogonal by Löwdin's method, and our own script averages over energy, so counts and shares are approximate.", "A shell's centre is the mean energy of the middle 80% of its filled states, over all its element's atoms, and its marks are the means around their 10% and 90% points. Its count includes its share of the bonds, so a formally empty shell has one too.", "Energies are from the Fermi level, and states are counted down to −17 eV. A shell may have gaps between its marks, so its centre is a mean and needn't be a level. Weight in a distant band can pull a mark far out, and the centre too.", "Densities of states are of both spins, and are converged to about 5%, except beside narrow peaks and in dips. Those at the Fermi level are averaged over about 0.1 eV, so beside a steep edge they take in its tail.", "The rest of the states lies in shells that aren't named, such as most elements' outer s, or in no orbital, as between the atoms. Most metals' empty p shells aren't projected on, so their neighbours' counts and shares take in part of that weight."], "caution": "The crystal's structure or ground state is in some doubt; see the notes after the results.", "values": {"filled_shells": {"Ti 3d": {"electrons_per_atom": 2.7, "centre_eV": -3.54, "lower_mark_eV": null, "upper_mark_eV": -0.4}, "S 3p": {"electrons_per_atom": 4.7, "centre_eV": -3.77, "lower_mark_eV": -5.5, "upper_mark_eV": -2.1}}, "states_at_the_fermi_level_per_eV_per_atom": 0.48, "mean_states_per_eV_per_atom_in_ranges_from_the_fermi_level": {"−1.5 to 0 eV": 0.14, "−0.3 to 0 eV": 0.42, "0 to 0.3 eV": 0.69, "0 to 1.5 eV": 0.93}, "shares_at_the_fermi_level_percent": {"Ti 3d": 81, "S 3p": 14, "the rest": 5}, "states_at_the_fermi_level_per_eV_per_atom_of_its_element": {"Ti 3d": 1.25, "S 3p": 0.11}}, "structure": {"cell": {"a": 11.857, "b": 6.86, "c": 8.494, "beta": 133.52}, "sites": [["Mg", "2a", 0, 0, 0], ["Ti", "4h", 0, 0.2591, 0.5], ["Ti", "4i", 0.2607, 0, 0.515], ["S", "4i", 0.0261, 0, 0.7237], ["S", "4i", 0.4647, 0, 0.2629], ["S", "8j", 0.2173, 0.247, 0.2649]], "relaxed_in": "r²SCAN", "starting_structure": "a calculated one from the Alexandria database"}, "ground_state": {"method": "r²SCAN", "program": "our DFT code", "energy_above_hull_meV_per_atom": 2, "magnetic_order": "none"}, "notes_on_the_results": {"notes": ["Part of Ti 3d lies far down, among the s bands, which pull its lower mark down to −8.4 eV, so that isn't given as a value.", "Within 1.5 eV of the Fermi level the density of states, per eV and atom and averaged over about 0.1 eV, is highest (1.89) at +1.25 eV. Unaveraged, it is under 0.002, as in a gap or a very light band, from about −0.88 to −0.48 eV.", "The remaining notes are on the crystal's structure and ground state.", "Learned potentials relaxed some other structures of this formula and put them higher, and DFT didn't calculate them, so one may still be lower."]}, "run_times": {"this_property": ["Our DFT code, r²SCAN single point with density of states (13 atoms, 7×7×7 k-mesh, 12×12×12 k-mesh for the density of states): 50 s on 16 vCPUs (AMD EPYC)."]}}